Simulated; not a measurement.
{"formula": "MgAg2Zn2", "space_group": "C2/m", "property": "relaxed structure and formation energy", "method": {"name": "r²SCAN", "program": "dft", "known_error": "On alloys and other crystals with few anions or none in our tests, it missed measured formation enthalpies by 0.05 eV per atom and volumes by 1.5% on average. Its competing phases and elements may have used any of our builds. Put on one zero, their energies agreed within 0.13 meV per atom in nine of ten, but about one magnetic run in fifty ended in another state."}, "notes": ["A learned potential took the relaxation's first steps, and DFT finished it. No distortion of lower symmetry was looked for, except any that an order of spins or orbitals brings, so the crystal may be unstable against one.", "The hull is built from a list of measured and predicted phases of these elements, in the same method. Most of those were relaxed by a learned potential and then loosely by DFT, which in a few left the potential's cell as it was.", "In our tests the cohesive energies of 22 transition metals missed by 0.4 eV per atom on average, and a compound carries its elements' errors in proportion.", "The states at the Fermi level are averaged over about 0.1 eV.", "The formation energy is relative to hcp Mg, fcc Ag and hcp Zn.", "Our list of phases has no other structure of this formula, so none was compared."], "values": {"formation_energy_eV_per_atom": -0.086, "energy_above_hull_meV_per_atom": 36, "cohesive_energy_eV_per_atom": 2.16, "band_gap_eV": 0.0, "states_at_fermi_level_per_eV_per_atom": 0.24, "unenhanced_sommerfeld_coefficient_mJ_per_K2_per_mol_of_atoms": 0.56, "density_g_per_cm3": 7.61, "volume_Å3_per_atom": 16.18, "magnetic_order": "none", "dimensions_of_bonding": 3, "is_polar": false, "nearest_neighbours_Å": {"Zn–Zn": 2.64, "Ag–Zn": 2.74, "Mg–Ag": 2.78}, "neighbours": {"Mg": "6 Ag (4 at 2.78 and 2 at 2.88 Å) and 6 Zn (2 at 2.86 and 4 at 2.91 Å) [cuboctahedron]", "Ag": "6 Zn at 2.74 to 2.84 Å, 3 Mg (2 at 2.78 and 1 at 2.88 Å) and 3 Ag (1 at 2.84 and 2 at 3.00 Å) [cuboctahedron]", "Zn": "3 Zn (1 at 2.64 and 2 at 2.95 Å), 6 Ag at 2.74 to 2.84 Å and 3 Mg (1 at 2.86 and 2 at 2.91 Å) [cuboctahedron]"}, "lowest_mixture_of_other_formulas": [{"formula": "MgAgZn", "space_group": "Imma", "share_of_atoms": 0.57, "formation_energy_eV_per_atom": -0.17, "structure_is_by_analogy": true}, {"formula": "Ag6Zn7", "space_group": "R-3m", "share_of_atoms": 0.39, "formation_energy_eV_per_atom": -0.052, "structure_is_from": "Alexandria"}, {"formula": "MgAg3", "space_group": "Cmcm", "share_of_atoms": 0.04, "formation_energy_eV_per_atom": -0.13, "structure_is_by_analogy": true}], "energy_above_that_mixture_meV_per_atom": 36}, "structure": {"cell": {"a": 8.663, "b": 4.144, "c": 6.156, "beta": 132.92}, "sites": [["Mg", "2a", 0, 0, 0], ["Ag", "4i", 0.4146, 0, 0.2052], ["Zn", "4i", 0.1931, 0, 0.6052]], "relaxed_in": "r²SCAN", "before_relaxation": {"source": "a calculated one from the Alexandria database", "space_group": "C2/m", "cell": {"a": 8.761, "b": 4.149, "c": 6.229, "beta": 132.1}, "sites": [["Mg", "2a", 0, 0, 0], ["Ag", "4i", 0.4119, 0, 0.2042], ["Zn", "4i", 0.1947, 0, 0.6043]]}}, "notes_on_the_results": {"notes": ["No lower state came from starting with parallel spins."]}, "run_times": {"relaxation_and_ground_state": ["The learned potential PET-MAD, first guess at the structure, which DFT may not use (5 atoms): 16 s on 4 vCPUs (AMD EPYC).", "r²SCAN single point, 5 runs (5 atoms): from 8 s (384 k-points, light settings) to 19 s (1,152 k-points) on 4 vCPUs (AMD EPYC), summing to 61 s.", "r²SCAN relaxation, 2 runs (5 atoms): 13 s (500 k-points, 7 steps) and 27 s (1,152 k-points, 10 steps) on 16 vCPUs (AMD EPYC).", "r²SCAN single point with band energies (5 atoms, 560 k-points, bands at 684 k-points): 9 s on 16 vCPUs (AMD EPYC).", "Together these used 18 vCPU-minutes."]}}